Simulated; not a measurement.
{"title": "SiH₂Cl* + H* → SiH₂* + HCl(g), at neighbouring atoms of two dimers in one row (Ge–SiH₂Cl and Ge–H) on otherwise H-covered Ge(001)-2×1", "sort": "elimination from an adsorbed fragment", "process": "epitaxy on Ge from the vapour, or its doping, pretreatment or contamination", "equation": "SiH₂Cl* + H* → SiH₂* + HCl(g)", "surface": "H-covered Ge(001)-2×1: rows of dimers, eight to a cell. Each dangling bond bears H, except at the reacting site. The site is neighbouring atoms of two dimers in one row (Ge and Ge), of which the first bears SiH₂Cl and the second H. In the equation, * marks a group on the surface.", "series": [{"series": "elimination from an adsorbed fragment, as the crystal changes (reaction: SiH₂Cl* + H* → SiH₂* + HCl(g); face: (001)-2×1; cover of the other sites: H; site: neighbouring atoms of two dimers in one row)", "what_changes": "the crystal", "here": "Ge, at neighbouring atoms of two dimers in one row (Ge–SiH₂Cl and Ge–H)"}, {"series": "elimination from an adsorbed fragment, as the reaction changes (crystal: Ge; face: (001)-2×1; cover of the other sites: H; site: neighbouring atoms of two dimers in one row)", "what_changes": "the reaction", "here": "SiH₂Cl* + H* → SiH₂* + HCl(g), at neighbouring atoms of two dimers in one row (Ge–SiH₂Cl and Ge–H)"}, {"series": "elimination from an adsorbed fragment, as the site changes (reaction: SiH₂Cl* + H* → SiH₂* + HCl(g); crystal: Ge; face: (001)-2×1; cover of the other sites: H)", "what_changes": "the site", "here": "at neighbouring atoms of two dimers in one row (Ge–SiH₂Cl and Ge–H)"}], "method": {"slab": "The slab has 7 atomic layers, and was built at the bulk's r²SCAN+rVV10 lattice constants. Its lowest two layers are held, as is the underside's ending of H. The top's reconstruction and cover were chosen, and weren't tested against others. For this record DFT relaxed all but the 64 held atoms of the slab's 163 (Ge₁₁₂SiH₄₉Cl), in a periodic cell of 16.00 by 16.00 Å at 90° (2.56 nm²) that is 25 Å high.", "dft": "Plane-wave PAW DFT in our DFT code, with a cutoff of 510 eV (around which the plane waves fade out), the single k-point (0.25, 0.25), Gaussian smearing of 0.02 eV and a dipole correction. Each gas is one molecule in a box, at the same cutoff. Structures were converged on r²SCAN+rVV10's own forces, to 0.03 eV/Å unless a doubt says otherwise, by our optimiser, in which a learned potential only chooses the next point. Each energy is then a single point with a search for lower electronic states, magnetic ones included. The values in HSE06-D3(BJ), rev-vdW-DF2 and RPBE are such single points on r²SCAN+rVV10's structures, and not those methods' own minima or saddles. RPBE has no dispersion term, so can put a state that dispersion binds, as it does a large adsorbed molecule, far too high.", "search": "Paths were searched with the potential PET-MAD (PET-MAD-S 1.6, learned from r²SCAN without spin), with D3(BJ) added. From 2 choices of reacting atoms it relaxed 96 poses with the bonds half made, tried to climb from 8 of them to saddles, and drove the bonds from 10 other starts, and found 16 paths, repeats included. The choices were of these sorts: the group's Cl leaves with the other site's H; the group's Cl leaves with the other site's H, and its Si atom bonds to that site. 4 of the lowest paths were then tried in DFT. The record gives one that runs downhill from the gas if there is one, and otherwise the lowest, preferring those without side reactions. Each saddle has a negative curvature in DFT, and was followed down on both sides. A lower path, or another reaction altogether, may exist.", "clusters": "A value “on a cluster” is the slab's in HSE06-D3(BJ), plus the named method's less HSE06-D3(BJ)'s on H21ClGe9Si, which is cut from each structure around the reacting atoms, with H on its 16 cut bonds. A gas is its own cluster. Those runs are our DFT code's, all-electron and scalar-relativistic, with the functionals in x2c-TZVPPall with added diffuse functions, and with no counterpoise correction. Whatever the cluster leaves out, such as most of a molecule's binding by dispersion, stays the hybrid's. As a test of the cut, the change from r²SCAN+rVV10 to HSE06-D3(BJ) in the barrier differs by 0.05 eV between cluster and slab, or 2% of that value.", "zero_point_terms": "They are harmonic, from the vibrations of 11 atoms at and around the reacting bonds, with all the others held. Each is for r²SCAN+rVV10's own states, and needn't suit a method whose value is between others. "}, "known_errors": ["This sort of step hasn't been checked against measurements. Where 17 of our saddles' energies from the gas were set against experiments, mostly for small molecules on silicon and metals, r²SCAN+rVV10 was off by 0.38 eV on average (70% of their mean size), and too low in 16. On the same structures the error was 0.30 eV (55%) in rev-vdW-DF2, 0.28 eV (51%) in RPBE.", "In 94 random steps of this kind, a second search with two to four times the tries found a path more than 0.1 eV lower, or one with no barrier, in 6, where barriers averaged 1.0 eV. Six slower ones hadn't ended, and neither search can find a mechanism that wasn't among its routes.", "On our structures, mostly of non-metals, VASP's single points repeated 133 of r²SCAN+rVV10's barriers to 0.008 eV on average (1% of their mean size), and 159 reaction energies to 0.012 eV (1%). A finer k-mesh moved such values by under 0.01 eV on average (under 1%), and by 0.17 eV at most.", "Energies are electronic ones, extrapolated to no smearing, with no zero-point, thermal or entropy terms and no spin–orbit coupling. They hold for this slab and coverage, and the slab's size wasn't varied for this case."], "doubts": ["Some of these results are doubtful; see the notes after them."], "reacting_bonds": {"site_and_mechanism": "the group's Cl leaves with the other site's H", "bonds_to_form": ["Cl161–H159"], "bonds_to_break": ["Si160–Cl161", "Ge15–H159"]}, "outcome": "One saddle was found on the path. The path's largest rise is from the path's start to the products apart.", "values": [{"quantity": "barrier", "definition": "The energy of the saddle less that of the path's start. In RPBE, another of the path's saddles or minima gives a larger value, which is the one given.", "eV": {"r²SCAN+rVV10": 2.66, "HSE06-D3(BJ)": 2.63, "rev-vdW-DF2": 2.28, "RPBE": 2.49, "ωB97M-V on a cluster": 2.9}, "agreement": "The slab's 3 methods with dispersion span 0.38 eV, or 14% of r²SCAN+rVV10's value.", "zero_point_term_to_add_eV": {"r²SCAN+rVV10": -0.08}}, {"quantity": "reverse barrier", "definition": "The energy of the saddle less that of the path's end.", "eV": {"r²SCAN+rVV10": 0.05, "HSE06-D3(BJ)": 0.06, "rev-vdW-DF2": 0.03, "RPBE": 0.0, "ωB97M-V on a cluster": 0.08}, "agreement": "The slab's 3 methods with dispersion span 0.03 eV.", "zero_point_term_to_add_eV": {"r²SCAN+rVV10": -0.02}}, {"quantity": "largest rise", "definition": "Each method's own largest rise from one state to a later one, between the reactants and the products, among the states that it calculated. In r²SCAN+rVV10 it's from the path's start to the products apart.", "eV": {"r²SCAN+rVV10": 3.01, "HSE06-D3(BJ)": 2.99, "rev-vdW-DF2": 2.57, "RPBE": 2.49, "ωB97M-V on a cluster": 3.14}, "agreement": "The slab's 3 methods with dispersion span 0.44 eV, or 15% of r²SCAN+rVV10's value.", "zero_point_term_to_add_eV": {"r²SCAN+rVV10": -0.09}}, {"quantity": "reaction energy", "definition": "The energy of the products apart less that of the surface before the step. It's negative where the step releases energy. The surface after was relaxed from this path's end, and may not be in its lowest form.", "eV": {"r²SCAN+rVV10": 2.95, "HSE06-D3(BJ)": 2.91, "rev-vdW-DF2": 2.53, "RPBE": 2.48, "ωB97M-V on a cluster": 3.05}, "agreement": "The slab's 3 methods with dispersion agree on the sign, and span 0.42 eV, or 14% of r²SCAN+rVV10's value. RPBE, without dispersion, has the same sign as r²SCAN+rVV10.", "zero_point_term_to_add_eV": {"r²SCAN+rVV10": -0.08}}, {"quantity": "reaction energy to the lowest product found", "definition": "The same equation's energy, to the lowest product of a separate search over sites and conformers, which a learned potential proposed and DFT relaxed. No path to that product was calculated. This case's series take this value. Its route or site, before it relaxed: the group's Cl leaves with the other site's H. In it Ge15 is bonded to Ge27, Si160, Ge16 and Ge31; Si160 is bonded to H163, H162, Ge11 and Ge15.", "eV": {"r²SCAN+rVV10": 1.89, "HSE06-D3(BJ)": 1.89, "rev-vdW-DF2": 1.64, "RPBE": 1.44}, "agreement": "The slab's 3 methods with dispersion agree on the sign, and span 0.25 eV, or 13% of r²SCAN+rVV10's value. RPBE, without dispersion, has the same sign as r²SCAN+rVV10."}, {"quantity": "reaction energy before anything leaves", "definition": "The energy of the path's end less that of the surface before the step.", "eV": {"r²SCAN+rVV10": 2.55, "HSE06-D3(BJ)": 2.49, "rev-vdW-DF2": 2.21, "RPBE": 2.49, "ωB97M-V on a cluster": 2.73}, "agreement": "The slab's 3 methods with dispersion agree on the sign, and span 0.34 eV, or 13% of r²SCAN+rVV10's value. RPBE, without dispersion, has the same sign as r²SCAN+rVV10.", "zero_point_term_to_add_eV": {"r²SCAN+rVV10": -0.06}}, {"quantity": "desorption energy of what leaves", "definition": "The energy of the products apart less that of the path's end. It includes the surface's relaxation afterwards, and no barrier to it was searched for.", "eV": {"r²SCAN+rVV10": 0.4, "HSE06-D3(BJ)": 0.43, "rev-vdW-DF2": 0.32, "RPBE": -0.01, "ωB97M-V on a cluster": 0.32}, "agreement": "The slab's 3 methods with dispersion agree on the sign, and span 0.11 eV, or 27% of r²SCAN+rVV10's value.", "zero_point_term_to_add_eV": {"r²SCAN+rVV10": -0.02}}], "rate_constants": {"about": "log₁₀ of rates in s⁻¹ over one saddle at one site, by harmonic transition-state theory. Each takes its method's energies, and r²SCAN+rVV10's quantum vibrations of the atoms that the zero-point terms cover, with those under 50 cm⁻¹ raised to that. The spread is that of the methods with dispersion. It isn't the whole error, since tunnelling, other paths, anharmonic motion and the other atoms' entropy are left out. None is given where a barrier is too low for the theory, or from a molecule that the method binds by under 3kT. They haven't been checked against measurements, and aren't rates of growth or etching.", "tables": [{"of": "From the path's start over the saddle. In RPBE another saddle or minimum gives a larger rise, so there the step is probably slower. The products lie above this saddle, so the whole step can be far slower. ", "rates": [{"celsius": 300, "log10_per_second": {"r²SCAN+rVV10": -9.6, "HSE06-D3(BJ)": -9.3, "rev-vdW-DF2": -6.2, "RPBE": -7.1, "ωB97M-V on a cluster": -11.7}, "spread_in_decades": 5.5}, {"celsius": 400, "log10_per_second": {"r²SCAN+rVV10": -6.1, "HSE06-D3(BJ)": -5.9, "rev-vdW-DF2": -3.2, "RPBE": -4.0, "ωB97M-V on a cluster": -7.9}, "spread_in_decades": 4.7}, {"celsius": 500, "log10_per_second": {"r²SCAN+rVV10": -3.6, "HSE06-D3(BJ)": -3.4, "rev-vdW-DF2": -1.1, "RPBE": -1.8, "ωB97M-V on a cluster": -5.2}, "spread_in_decades": 4.1}]}, {"of": "Backwards from the path's end over the saddle. The molecule can desorb instead, so this doesn't rank gases by how readily they react.", "rates": [{"celsius": 300, "log10_per_second": {"r²SCAN+rVV10": 12.0, "HSE06-D3(BJ)": 11.9, "rev-vdW-DF2": null, "RPBE": null, "ωB97M-V on a cluster": 11.7}}, {"celsius": 400, "log10_per_second": {"r²SCAN+rVV10": 12.1, "HSE06-D3(BJ)": 11.9, "rev-vdW-DF2": null, "RPBE": null, "ωB97M-V on a cluster": 11.8}}, {"celsius": 500, "log10_per_second": {"r²SCAN+rVV10": 12.1, "HSE06-D3(BJ)": 12.0, "rev-vdW-DF2": null, "RPBE": null, "ωB97M-V on a cluster": 11.9}}]}]}, "notes": ["Where two minima follow each other on the path, the saddle between them wasn't located. They can differ in conformation or in bonding."], "states": {"about": "All of these are r²SCAN+rVV10's, unless a key names another method. An atom's number is its place in the cell, and a bonded neighbour is any atom within about 1.3 times the sum of the covalent radii, which at a saddle can be a mere contact. Energies count from the surface before the step, with any arriving gas far away. An imaginary wavenumber is from DFT's curvature along a direction that the optimiser's model gave, so its size is a lower limit. Stiff vibrations are the harmonic ones above 1300 cm⁻¹, of the atoms around the reacting bonds alone. Bader's charges are left out where their basins were doubtful, and on a slab with covalent bonds between like atoms, where their signs can mislead. Löwdin's are on another scale, and are too positive by the electrons that their orbitals miss, as their mean shows. A slab's gap and edges are those of the whole thin slab at its k-points, surface states and underside included, so they aren't the material's own. Those points omit Γ, so they can overstate even the slab's gap, and serve only to compare states. Where a molecule has no bound empty level, its LUMO is a state of its box. The dipole is the whole cell's, and is positive where its positive end is on top.", "in_order": [{"state": "the surface before the step", "is": "a minimum", "energy_eV": 0.0, "lengths_Å": {"Cl161–H159": 4.64, "Si160–Cl161": 2.06, "Ge15–H159": 1.54}, "stiff_vibrations_per_cm": [2049, 2056, 2200, 2213], "bonded_neighbours_Å": {"Ge15": "H159 1.54, Ge31 2.45, Ge27 2.45, Ge16 2.50", "H159": "Ge15 1.54", "Si160": "H163 1.48, H162 1.48, Cl161 2.06, Ge11 2.38", "Cl161": "Si160 2.06"}, "loewdin_charges_e": {"Ge15": 0.09, "H159": -0.02, "Si160": 0.66, "Cl161": -0.25, "mean of all atoms": 0.03}, "gap_eV": {"r²SCAN+rVV10": 1.77, "HSE06-D3(BJ)": 2.17}, "band_edges_from_the_vacuum_eV": {"r²SCAN+rVV10": {"highest_filled": -5.23, "lowest_empty": -3.46}, "HSE06-D3(BJ)": {"highest_filled": -5.41, "lowest_empty": -3.25}}, "dipole_e_Å": 0.03}, {"state": "the path's start", "is": "a minimum", "energy_eV": -0.06, "lengths_Å": {"Cl161–H159": 3.23, "Si160–Cl161": 2.07, "Ge15–H159": 1.54}, "stiff_vibrations_per_cm": [2050, 2065, 2207, 2221], "bonded_neighbours_Å": {"Ge15": "H159 1.54, Ge31 2.45, Ge27 2.45, Ge16 2.49", "H159": "Ge15 1.54", "Si160": "H163 1.48, H162 1.48, Cl161 2.07, Ge11 2.38", "Cl161": "Si160 2.07"}, "loewdin_charges_e": {"Ge15": 0.09, "H159": -0.01, "Si160": 0.65, "Cl161": -0.25, "mean of all atoms": 0.03}, "gap_eV": {"r²SCAN+rVV10": 1.77, "HSE06-D3(BJ)": 2.16}, "dipole_e_Å": 0.18}, {"state": "intermediate 1", "is": "a minimum", "energy_eV": -0.04, "lengths_Å": {"Cl161–H159": 3.22, "Si160–Cl161": 2.07, "Ge15–H159": 1.54}}, {"state": "the saddle", "is": "a saddle", "energy_eV": 2.6, "lengths_Å": {"Cl161–H159": 1.38, "Si160–Cl161": 3.08, "Ge15–H159": 2.18}, "angles_deg": {"Si160–Cl161–H159": 101, "Ge15–H159–Cl161": 170}, "imaginary_wavenumber_per_cm": 102, "stiff_vibrations_per_cm": [1717, 2030, 2216, 2253], "bonded_neighbours_Å": {"Ge15": "Ge27 2.51, Ge31 2.52, Ge16 2.56", "H159": "Cl161 1.38", "Si160": "H162 1.48, H163 1.48, Ge11 2.25, Ge23 2.74", "Cl161": "H159 1.38"}, "loewdin_charges_e": {"Ge15": -0.14, "H159": 0.2, "Si160": 0.5, "Cl161": -0.23, "mean of all atoms": 0.03}, "gap_eV": {"r²SCAN+rVV10": 1.43, "HSE06-D3(BJ)": 1.79}, "dipole_e_Å": 0.07, "other_bonds_since_the_reactants": "Ge23–Si160 formed"}, {"state": "the path's end", "is": "a minimum", "energy_eV": 2.55, "lengths_Å": {"Cl161–H159": 1.35, "Si160–Cl161": 3.7, "Ge15–H159": 2.21}, "stiff_vibrations_per_cm": [2030, 2042, 2221, 2254], "bonded_neighbours_Å": {"Ge15": "Ge31 2.51, Ge27 2.52, Ge16 2.55", "H159": "Cl161 1.35", "Si160": "H163 1.48, H162 1.48, Ge11 2.26, Ge23 2.51", "Cl161": "H159 1.35"}, "loewdin_charges_e": {"Ge15": -0.14, "H159": 0.2, "Si160": 0.45, "Cl161": -0.26, "mean of all atoms": 0.03}, "gap_eV": {"r²SCAN+rVV10": 1.24, "HSE06-D3(BJ)": 1.61}, "dipole_e_Å": 0.02, "other_bonds_since_the_reactants": "Ge23–Si160 formed"}, {"state": "the surface after the step", "is": "a minimum", "stiff_vibrations_per_cm": [2019, 2208, 2242], "bonded_neighbours_Å": {"Ge15": "Ge31 2.53, Ge27 2.54, Ge16 2.58", "Si160": "H163 1.48, H162 1.48, Ge11 2.27, Ge23 2.49"}, "loewdin_charges_e": {"Ge15": -0.12, "Si160": 0.41, "mean of all atoms": 0.03}, "gap_eV": {"r²SCAN+rVV10": 1.15, "HSE06-D3(BJ)": 1.51}, "band_edges_from_the_vacuum_eV": {"r²SCAN+rVV10": {"highest_filled": -4.97, "lowest_empty": -3.82}, "HSE06-D3(BJ)": {"highest_filled": -5.12, "lowest_empty": -3.61}}, "dipole_e_Å": 0.19, "other_bonds_since_the_reactants": "Ge23–Si160 formed"}, {"state": "the leaving gas", "is": "a molecule of HCl", "lengths_Å": {"Cl161–H159": 1.28}, "stiff_vibrations_per_cm": [2970], "bonded_neighbours_Å": {"H159": "Cl161 1.28", "Cl161": "H159 1.28"}, "loewdin_charges_e": {"H159": 0.28, "Cl161": -0.19, "mean of all atoms": 0.05}, "homo_lumo_gap_eV": {"r²SCAN+rVV10": 7.77, "HSE06-D3(BJ)": 8.29}}]}, "structures": {"about": "Positions in Å of the reacting groups and the atoms that hold them, with the vacuum along +z. The slab is periodic in its plane, so two bonded atoms may be printed a cell apart. The minima and saddles are r²SCAN+rVV10's.", "the path's start": "Ge11 8.75 8.01 15.33; Ge15 8.76 12.00 15.33; Ge16 11.25 12.00 15.33; Ge23 8.12 6.00 14.06; Ge27 8.13 10.01 14.06; Ge31 8.12 14.00 14.07; H159 8.23 12.01 16.77; Si160 7.79 8.14 17.50; Cl161 6.26 9.54 17.43; H162 7.19 6.86 17.93; H163 8.75 8.61 18.53", "the saddle": "Ge11 8.93 8.23 15.15; Ge15 8.61 11.96 15.70; Ge16 11.15 12.00 15.39; Ge23 8.06 5.96 14.13; Ge27 8.15 10.21 13.97; Ge31 8.13 13.87 14.14; H159 7.50 10.77 17.16; Si160 7.41 7.23 16.47; Cl161 6.74 9.89 17.88; H162 5.97 7.39 16.14; H163 7.63 6.28 17.58", "the path's end": "Ge11 8.94 8.33 15.30; Ge15 8.65 12.00 15.72; Ge16 11.18 12.02 15.38; Ge23 8.02 5.89 14.13; Ge27 8.16 10.22 14.00; Ge31 8.15 13.87 14.12; H159 7.20 11.01 17.06; Si160 7.45 6.97 16.33; Cl161 6.23 10.23 17.58; H162 6.01 7.30 16.23; H163 7.76 6.05 17.45"}, "notes_on_the_results": {"doubts": ["On this path the group's Si atom doesn't bond to the site that has lost its H. So the path's reaction energy, and any reverse barrier, are those of a form that lies well above the lowest product.", "This path's product lies 1.1 eV above the lowest that was found in r²SCAN+rVV10, so the rise to it is this path's alone, and the step's may be far lower."]}, "run_times": ["relaxations with the learned potential PET-MAD and D3(BJ) (163 atoms): 45 s on 8 vCPUs (AMD EPYC).", "search for the step's paths with the learned potential PET-MAD and D3(BJ) (163 atoms): 5,297 s on 16 vCPUs (AMD EPYC).", "r²SCAN+rVV10 relaxation in our DFT code, with the learned potential PET-MAD choosing the steps, 3 runs (161 to 163 atoms): 160 to 251 s each on 16 vCPUs (AMD EPYC).", "r²SCAN+rVV10 single point in our DFT code, with a search for lower electronic states, 8 runs (161 to 163 atoms): 210 to 770 s each on 16 vCPUs (AMD EPYC).", "r²SCAN+rVV10 search for saddles and their ends in our DFT code, with the learned potential PET-MAD choosing the steps (163 atoms): 7,312 s on 16 vCPUs (AMD EPYC).", "r²SCAN+rVV10 relaxation of a molecule in our DFT code, with the learned potential PET-MAD choosing the steps (2 atoms): 24 s on 8 vCPUs (Intel Xeon).", "r²SCAN+rVV10 single point of a molecule in our DFT code, with a search for lower electronic states (2 atoms): 30 s on 8 vCPUs (Intel Xeon).", "rev-vdW-DF2 single point of a molecule in our DFT code, with a search for lower electronic states (2 atoms): 10 s on 8 vCPUs (AMD EPYC).", "RPBE single point of a molecule in our DFT code, with a search for lower electronic states (2 atoms): 6 s on 8 vCPUs (AMD EPYC).", "HSE06-D3(BJ) single point of a molecule in our DFT code, with a search for lower electronic states (2 atoms): 21 s on 8 vCPUs (Intel Xeon).", "rev-vdW-DF2 single point in our DFT code, with a search for lower electronic states, 2 runs (161 to 163 atoms): 157 to 216 s each on 16 vCPUs (AMD EPYC).", "RPBE single point in our DFT code, with a search for lower electronic states, 2 runs (161 to 163 atoms): 191 to 379 s each on 16 vCPUs (AMD EPYC, Intel Xeon).", "a run of our DFT code that needed more memory, 4 runs (161 to 163 atoms): 604 to 1,920 s each on 16 vCPUs (AMD EPYC, Intel Xeon).", "HSE06-D3(BJ) single point in our DFT code, with a search for lower electronic states (163 atoms): 41 s on one H100.", "rev-vdW-DF2 single points on 4 structures in our DFT code, with a search for lower electronic states (163 atoms): 700 s on 16 vCPUs (AMD EPYC).", "RPBE single points on 4 structures in our DFT code, with a search for lower electronic states (163 atoms): 520 s on 16 vCPUs (AMD EPYC).", "HSE06-D3(BJ) single points on 4 structures in our DFT code, with a search for lower electronic states (163 atoms): 152 s on one H100.", "r²SCAN+rVV10 force constants by finite differences in our DFT code, 5 runs (161 to 163 atoms): 2,086 to 6,906 s each on 16 vCPUs (Intel Xeon).", "r²SCAN+rVV10 force constants by finite differences in our DFT code (2 atoms): 21 s on 8 vCPUs (AMD EPYC).", "search for the lowest product with the learned potential PET-MAD and D3(BJ) (163 atoms): 304 s on 16 vCPUs (Intel Xeon).", "HSE06-D3(BJ) single point in our DFT code, with a search for lower electronic states (161 atoms): 2,703 s on 32 vCPUs (Intel Xeon).", "ωB97M-V single point in our DFT code, with a search for lower electronic states (161 atoms): 9,393 s on 32 vCPUs (Intel Xeon).", "single points of a molecule or a capped cluster in HSE06-D3(BJ), ωB97M-V, r²SCAN+rVV10, in a triple-zeta basis, in our DFT code, 5 runs (30 to 32 atoms): 88 to 267 s each on 16 vCPUs (Intel Xeon).", "single points of a molecule or a capped cluster in HSE06-D3(BJ), ωB97M-V, r²SCAN+rVV10, in a triple-zeta basis, in our DFT code (2 atoms): 32 s on 8 vCPUs (Intel Xeon)."]}